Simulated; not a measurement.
{"formula": "Rh5Pt4", "space_group": "I4/mmm", "property": "optical response and colour of a metal", "method": {"name": "r²SCAN", "program": "dft", "known_error": "In our tests on 21 metals, its reflectance near 633 nm missed the measured one by 4 percentage points in the median, but by 19 to 28 in copper, TiN and AuAl₂, and in an earlier test by 38 in VN."}, "notes": ["The spectrum is that of independent particles, without local fields or spin–orbit coupling. The free electrons' damping isn't calculated, but taken as 0.1 eV. The transitions between bands are smeared by 0.1 eV, and their lifetimes, which would smooth peaks and dips, are left out.", "A reflectance is a flat surface's at normal incidence, and the colour is that of its mirror reflection in daylight. They and ε are means over polarisations. The film is free-standing and has that mean ε, and the sunlight is AM1.5G. The sphere is far smaller than the wavelength, and a value for a range is a mean over photon energy.", "The lowest plasmon is taken as the first energy at which ε₁ rises through zero with an ε₂ under 2, or under 5 if that zero is sharp."], "structure": {"cell": {"a": 8.202, "c": 3.856}, "sites": [["Rh", "2a", 0, 0, 0], ["Rh", "8i", 0.3378, 0, 0], ["Pt", "8h", 0.3333, 0.3333, 0]], "relaxed_in": "r²SCAN", "starting_structure": "a calculated one from the Alexandria database"}, "values": {"unscreened_plasma_energy_of_free_electrons_eV": 7.59, "polarisation_of_plasmon_and_onset": "none, as they are those of the mean ε", "lowest_plasmon_eV": null, "interband_onset_eV": null, "reflectance_percent": {"450 nm": 76, "550 nm": 80, "633 nm": 81, "650 nm": 81}, "permittivity_at_633_nm": {"ε1": -32, "ε2": 27}, "interband_ε2": {"0.5 eV": 114, "0.75 eV": 73, "1 eV": 56, "1.25 eV": 46, "1.5 eV": 40, "2 eV": 26, "3 eV": 14, "5 eV": 4.0}, "plasmonic_quality_−ε1/ε2_at_633_nm": 1.2, "colour_CIELAB": {"L*": 92, "a*": 0, "b*": 3, "C*": 3}, "sunlight_absorbed_by_an_opaque_piece_percent": 17, "daylight_through_a_10_nm_film_percent": 13, "width_of_hyperbolic_range_eV": 0.0, "absorption_of_a_small_sphere_in_water_um2_per_um3": {"400 to 700 nm": 7.5, "700 to 1350 nm": 1.5}, "mean_interband_ε2_from_800_to_2500_nm": 61}, "ground_state": {"method": "r²SCAN", "program": "dft", "energy_above_hull_meV_per_atom": 5, "magnetic_order": "none"}, "notes_on_the_results": {"notes": ["The free electrons' plasma energy is 7.59 eV (7.6 across c and 7.7 along c). The mean ε₁ first rises through zero at 8.14 eV, but with an ε₂ of 2.4 that is too damped to count as a plasmon. With such a loss a zero counts only if its width is under a fifth of its energy, and this one's width is 4.82 eV. The mean ε has no plasmon up to 24 eV.", "The mean ε₂ of the transitions between bands is already over 1 at 0.3 eV, the lowest energy that is looked at, so no onset is given.", "The absorption of a small sphere of it in water has no strong, clear peak between 0.5 and 5 eV, but rises to 113 μm² per μm³ by 5 eV. The sphere's plasmon needs ε₁ near −3.5 and a small ε₂."]}, "run_times": {"this_property": ["r²SCAN single point with independent-particle optics (9 atoms, 648 k-points, 172 bands, k·p interpolation between the k-points): 2.7 min on 4 vCPUs (AMD EPYC)."]}}